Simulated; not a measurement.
{"formula": "C3H8Cl4N2O2W", "space_group": "P2_1/c", "property": "electric field gradients and quadrupole couplings", "method": {"name": "r²SCAN+rVV10", "program": "dft", "known_error": "In our tests on 74 crystals, 83 quadrupole couplings of various elements lay typically 10% from the measured ones, and within 25% four times in five, though small ones can be far off."}, "notes": ["The gradients are for atoms at rest. Vzz is the tensor's principal value of largest size. A coupling is the size of eQVzz/h, for the isotope's tabulated quadrupole moment Q (Stone, IAEA, INDC(NDS)-0833, 2021). A site's number counts its element's sites in the structure's order.", "Spin–orbit coupling is left out, which can move the gradients at and beside W. In our tests it moved some heavy elements' by next to nothing, and Bi's in Bi₂Se₃ by over half.", "We haven't compared a gradient at W with measurement, so the known error doesn't cover it.", "Our tests had no ²H, and no ¹⁴N in a molecule. Where water or a CH₃, NH₃ or NH₄ group turns, a measured coupling is an average, and can be far smaller."], "caution": "Some of these results are doubtful; see the notes after them.", "structure": {"cell": {"a": 9.268, "b": 10.055, "c": 14.711, "beta": 131.4}, "sites": [["N", "4e", 0.0386, 0.1061, 0.1358], ["N", "4e", 0.1714, 0.7397, 0.5317], ["H", "4e", 0.0519, 0.6119, 0.3484], ["H", "4e", 0.1926, 0.7097, 0.099], ["H", "4e", 0.2182, 0.6947, 0.9169], ["H", "4e", 0.1748, 0.5777, 0.7126], ["H", "4e", 0.2894, 0.4393, 0.8117], ["H", "4e", 0.3702, 0.672, 0.5168], ["H", "4e", 0.3019, 0.0382, 0.1972], ["H", "4e", 0.4057, 0.6647, 0.0729], ["W", "4e", 0.2876, 0.225, 0.5147], ["C", "4e", -0.0104, 0.1676, 0.0388], ["C", "4e", 0.2114, 0.0272, 0.2192], ["C", "4e", 0.2973, 0.7366, 1.0074], ["O", "4e", 0.0943, 0.1572, 1.0109], ["O", "4e", 0.4393, 0.1194, 0.5244], ["Cl", "4e", 0.025, 0.0795, 0.3871], ["Cl", "4e", 0.1787, 0.1567, 0.8439], ["Cl", "4e", 0.3535, 0.1391, 0.685], ["Cl", "4e", 0.4861, 0.6079, 0.37]], "relaxed_in": "r²SCAN+rVV10", "starting_structure": "a measured one from the Crystallography Open Database"}, "values": {"sites": {"N1": {"Vzz_1e21_V_per_m2": -8.67, "asymmetry": 0.18, "isotope": "14N", "quadrupole_coupling_size_MHz": 4.29, "highest_NQR_line_MHz": 3.41}, "N2": {"Vzz_1e21_V_per_m2": -9.05, "asymmetry": 0.21, "isotope": "14N", "quadrupole_coupling_size_MHz": 4.47, "highest_NQR_line_MHz": 3.59}, "H1": {"Vzz_1e21_V_per_m2": 3.64, "asymmetry": 0.2, "isotope": "2H", "quadrupole_coupling_size_MHz": 0.252, "highest_NQR_line_MHz": 0.201}, "H2": {"Vzz_1e21_V_per_m2": 3.6, "asymmetry": 0.2, "isotope": "2H", "quadrupole_coupling_size_MHz": 0.249, "highest_NQR_line_MHz": 0.199}, "H3": {"Vzz_1e21_V_per_m2": 2.69, "asymmetry": 0.06, "isotope": "2H", "quadrupole_coupling_size_MHz": 0.186, "highest_NQR_line_MHz": 0.142}, "H4": {"Vzz_1e21_V_per_m2": 2.74, "asymmetry": 0.07, "isotope": "2H", "quadrupole_coupling_size_MHz": 0.19, "highest_NQR_line_MHz": 0.145}, "H5": {"Vzz_1e21_V_per_m2": 2.74, "asymmetry": 0.07, "isotope": "2H", "quadrupole_coupling_size_MHz": 0.189, "highest_NQR_line_MHz": 0.145}, "H6": {"Vzz_1e21_V_per_m2": 2.68, "asymmetry": 0.07, "isotope": "2H", "quadrupole_coupling_size_MHz": 0.185, "highest_NQR_line_MHz": 0.142}, "H7": {"Vzz_1e21_V_per_m2": 2.77, "asymmetry": 0.07, "isotope": "2H", "quadrupole_coupling_size_MHz": 0.191, "highest_NQR_line_MHz": 0.147}, "H8": {"Vzz_1e21_V_per_m2": 2.81, "asymmetry": 0.08, "isotope": "2H", "quadrupole_coupling_size_MHz": 0.194, "highest_NQR_line_MHz": 0.15}, "W": {"Vzz_1e21_V_per_m2": -37.7, "asymmetry": 0.15}, "C1": {"Vzz_1e21_V_per_m2": 2.02, "asymmetry": 0.55}, "C2": {"Vzz_1e21_V_per_m2": 3.71, "asymmetry": 0.12}, "C3": {"Vzz_1e21_V_per_m2": 3.39, "asymmetry": 0.06}, "O1": {"Vzz_1e21_V_per_m2": 14.1, "asymmetry": 0.61, "isotope": "17O", "quadrupole_coupling_size_MHz": 8.71, "highest_NQR_line_MHz": 2.46}, "O2": {"Vzz_1e21_V_per_m2": -7.11, "asymmetry": 0.02, "isotope": "17O", "quadrupole_coupling_size_MHz": 4.4, "highest_NQR_line_MHz": 1.32}, "Cl1": {"Vzz_1e21_V_per_m2": 12.6, "asymmetry": 0.56, "Vzz_axis": "towards a neighbouring W", "isotope": "35Cl", "quadrupole_coupling_size_MHz": 24.8, "highest_NQR_line_MHz": 13.0}, "Cl2": {"Vzz_1e21_V_per_m2": 12.4, "asymmetry": 0.32, "Vzz_axis": "towards a neighbouring W", "isotope": "35Cl", "quadrupole_coupling_size_MHz": 24.6, "highest_NQR_line_MHz": 12.5}, "Cl3": {"Vzz_1e21_V_per_m2": 12.2, "asymmetry": 0.84, "Vzz_axis": "towards a neighbouring W", "isotope": "35Cl", "quadrupole_coupling_size_MHz": 24.2, "highest_NQR_line_MHz": 13.4}, "Cl4": {"Vzz_1e21_V_per_m2": 12.5, "asymmetry": 0.47, "Vzz_axis": "towards a neighbouring W", "isotope": "35Cl", "quadrupole_coupling_size_MHz": 24.7, "highest_NQR_line_MHz": 12.8}}}, "ground_state": {"method": "r²SCAN+rVV10", "program": "dft", "energy_above_hull_meV_per_atom": 183, "magnetic_order": "none"}, "notes_on_the_results": {"notes": ["By Löwdin's projections, Cl1's p orbital along the axis of Vzz holds 1.66 electrons, and the two across it 1.87 each on average; Cl2's p orbital along the axis of Vzz holds 1.65 electrons, and the two across it 1.86 each on average; Cl4's p orbital along the axis of Vzz holds 1.64 electrons, and the two across it 1.86 each on average. These counts move charge from anions to cations, so they compare only between sites with like neighbours, and to about 0.03 electron. In our tests such counts followed large changes of a gradient, but not always those of about 10%.", "Where the asymmetry is near 1, Vzz's sign and axis say little.", "The remaining notes are on the crystal's structure and ground state.", "The crystal's relaxation moved far from the starting structure.", "In our tests on crystals of molecules, so narrow a gap in r²SCAN+rVV10 was typically 25 to 40% narrower than HSE06's."]}, "run_times": {"this_property": ["r²SCAN+rVV10 single point with electric field gradients (80 atoms, 48 k-points): 83 s on 16 vCPUs (Intel Xeon).", "r²SCAN+rVV10 single point (80 atoms, 48 k-points): 2.2 min on 16 vCPUs (Intel Xeon).", "Together these used 57 vCPU-minutes."]}}